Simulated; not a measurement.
{"material": "amorphous Al₆₄Si₃₆ oxide", "nominal_atomic_percent": {"Al": 23.88, "O": 62.69, "Si": 13.43}, "how_its_cells_were_made": "The learned potential PET-MAD-S 1.6 cooled 6 melts of about 100 atoms (starting temperature 3500 to 4000 K) at 78 to 88 K/ps, with its pressure corrected to DFT's, to 45% of their starting temperature, and then to 300 K in a few ps. VASP, in r²SCAN+rVV10 without spin, then relaxed each glass's atoms and volume at 0 K. Springs kept the hot anions from pairing. So fast a quench leaves more disorder than a real glass has, and the composition may really crystallise or unmix.", "cell": "Number 2 of 6. One cell's values scatter about the glass's.", "atoms_in_the_cell": {"Al": 24, "O": 64, "Si": 14}, "structure": {"method": "A learned potential's quench, last relaxed in r²SCAN+rVV10 by our DFT code.", "cubic_cell_side_angstrom": 10.672, "positions_angstrom": {"Al": [[7.2, 10.23, 0.37], [5.5, 8.15, 0.14], [1.87, 6.89, 4.39], [5.8, 5.53, 5.96], [2.99, 9.07, 7.91], [0.35, 3.48, 8.27], [9.86, 2.06, 6.16], [5.65, 9.53, 5.7], [0.91, 0.6, 9.63], [8.37, 4.32, 10.16], [8.43, 9.62, 5.71], [1.55, 3.99, 5.26], [9.84, 5.87, 2.93], [3.68, 10.03, 10.65], [1.73, 6.07, 7.48], [3.33, 6.74, 10.02], [3.11, 1.69, 3.63], [8.53, 7.19, 0.61], [1.03, 0.18, 1.72], [7.65, 3.84, 7.63], [8.42, 1.18, 8.39], [2.96, 3.1, 8.73], [5.62, 10.61, 8.82], [5.86, 5.73, 1.1]], "O": [[9.17, 7.47, 2.22], [1.41, 9.86, 8.16], [8.12, 0.53, 1.45], [0.47, 9.41, 2.44], [9.81, 2.55, 2.22], [10.41, 5.27, 1.46], [3.84, 10.17, 8.93], [10.49, 4.33, 9.8], [4.52, 4.43, 6.24], [0.07, 6.49, 7.67], [4.98, 4.79, 2.24], [10.05, 0.33, 8.66], [7.64, 5.59, 0.63], [0.23, 7.06, 3.75], [7.34, 8.44, 0.38], [2.13, 0.06, 0.33], [9.3, 2.74, 7.85], [4.13, 3.75, 9.83], [3.61, 8.3, 0.14], [1.92, 8.49, 5.05], [7.4, 0.12, 9.37], [1.95, 4.47, 8.15], [5.86, 8.64, 8.84], [9.82, 9.08, 6.71], [1.97, 5.88, 10.6], [5.79, 0.06, 7.07], [9.77, 6.97, 10.11], [5.57, 7.33, 1.99], [9.11, 9.2, 4.17], [3.24, 6.78, 3.34], [5.26, 1.49, 9.6], [1.45, 3.52, 1.06], [1.51, 1.61, 2.74], [8.69, 5.07, 3.85], [3.89, 9.31, 6.37], [6.84, 10.63, 4.92], [0.84, 4.05, 3.65], [10.54, 0.81, 0.52], [5.08, 6.39, 10.35], [4.41, 2.18, 2.65], [2.83, 7.28, 8.28], [6.14, 3.05, 0.87], [5.43, 2.01, 5.42], [8.75, 2.59, 4.95], [8.68, 2.57, 10.48], [0.33, 0.73, 6.21], [4.68, 8.74, 4.19], [6.78, 3.83, 9.27], [6.75, 3.33, 3.45], [3.08, 0.08, 4.17], [8.59, 5.16, 8.5], [6.98, 8.53, 6.32], [6.96, 2.22, 7.42], [6.0, 6.41, 7.42], [5.41, 10.0, 0.46], [1.42, 2.17, 9.03], [7.28, 4.47, 5.94], [8.38, 0.59, 6.6], [0.41, 3.39, 6.4], [2.94, 2.87, 4.96], [3.63, 2.23, 7.4], [1.9, 5.7, 5.69], [8.26, 7.64, 8.26], [5.7, 6.41, 4.49]], "Si": [[9.18, 1.64, 1.01], [4.23, 2.88, 6.08], [0.81, 4.87, 0.33], [6.75, 7.77, 7.78], [10.09, 8.47, 3.19], [9.44, 6.6, 8.58], [3.23, 9.34, 4.85], [0.04, 10.24, 7.29], [6.68, 1.14, 6.17], [7.89, 3.85, 4.47], [5.53, 3.28, 2.38], [0.69, 3.04, 2.4], [4.8, 7.18, 3.43], [5.54, 2.98, 10.01]]}}, "density": {"method": "The volume that VASP's r²SCAN+rVV10 gave after the learned potential's quench.", "known_error": "It was 4% from the measured density (root mean square) in 45 oxide glasses and dense films.", "g_per_cm3": 2.82}, "thermal_conductivity": {"method": "Calculated by the harmonic theory of Allen and Feldman, in r²SCAN+rVV10 without spin, by our plane-wave PAW DFT code. That relaxed the cell's atoms again at its volume, to 0.003 eV/Å, and found its force constants by perturbation theory, at 500 eV and Γ. They were interpolated to 4×4×4 wavevectors, with the long-ranged forces of the Born charges. A mode's diffusivity sums its couplings to the others by the heat flux, and we gave that sum's delta function a Gaussian's standard deviation of 1.5 meV, which is four spacings of the lower half of the modes. The modes have Bose–Einstein statistics, and the structure is frozen at every temperature. Anharmonicity, the long free paths of sound waves, any electrons' heat and a film's interfaces are left out.", "known_error": "It usually reads low, and it failed its check on films. For about 55 bulk oxide glasses at room temperature, it gave a median 0.8 of the measured value, and 0.65 to 1.1 for eight in ten. About a quarter of those were measured as diffusivities, which we multiplied by our own heat capacities. For 19 oxide and nitride films the median was 0.8 too, but that range was 0.5 to 1.6, and it predicted the changes between one laboratory's films no better than assuming none. In–Zn and In–Ga–Zn oxides read 0.45 to 0.75, and no oxide of Hf or Zr could be checked. Other temperatures are nearly unchecked, and the cold values can be much lower still, as Si₃N₄'s was at 100 K.", "at_300_k_w_per_m_k": 1.15, "along_x_y_and_z_at_300_k_w_per_m_k": [1.2, 1.19, 1.06], "by_temperature_w_per_m_k": {"100 K": 0.485, "150 K": 0.731, "200 K": 0.915, "250 K": 1.05, "300 K": 1.15, "400 K": 1.28, "500 K": 1.36, "600 K": 1.41}}, "dielectric_response": {"method": "Perturbation theory in r²SCAN+rVV10 by our DFT code, on a shifted 2×2×2 mesh, with the ions' part from the harmonic modes at Γ. One soft mode can dominate that part in a cell.", "known_error": "These weren't themselves checked against measurements. In 356 oxide cells both constants were a median 2% above those of a method in VASP, whose static constant erred by about 25% against measured oxides. That one was 1.6 to 1.8 times too high for five of nine films with much La or Zr, and only 0.4 to 0.6 of the four highest measured constants, those of Nb₂O₅, SrTa₂O₆, LaLuO₃ and a bismuth borate.", "electronic_dielectric_constant": 2.56, "static_dielectric_constant": 6.83, "mean_born_charges_e": {"Al": 2.76, "O": -1.73, "Si": 3.17}}, "run_times": ["r²SCAN+rVV10 relaxation, perturbation theory with a field and Allen–Feldman sums in our DFT code (102 atoms): 436 s on 16 vCPUs (AMD EPYC)."]}